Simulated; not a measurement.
{"formula": "KScH2As2O8", "space_group": "C2/c", "property": "Seebeck coefficient against doping and temperature", "of": {"carriers": "holes"}, "method": {"name": "Boltzmann equation at a constant relaxation time, on HSE06's bands with spin–orbit coupling, as our own script fitted them to its levels and r²SCAN's", "program": "The DFT code and BoltzTraP2 26.3.1", "known_error": "In our only tests with gaps over 1 eV in r²SCAN, on three oxides and TiCoSb, whose gaps reach 2.2 eV, it fell short of all 14 measured coefficients, typically by a third."}, "notes": ["BoltzTraP2 interpolated the bands from 118 k-points that symmetry leaves distinct, and misses further points near the edges by about 2 meV.", "Each mass is that of one parabolic band with as many holes and the same conductivity or Seebeck coefficient.", "The values without an axis are for grains of all orientations side by side. In so low a symmetry the axes are the conductivity's principal ones, which are found anew at each doping and temperature.", "While one sign of carrier conducts, the coefficient depends on how the relaxation time changes with energy, and not on its length. The second set of values has scattering in proportion to the density of states, which in doped crystals missed measurements by more, nearly always falling short, and sometimes had the wrong sign.", "Doping only moves the Fermi level in the static crystal's bands, which is crude at 10²¹ per cm³. Phonon drag and polarons are left out, and whether the crystal can be so doped or so heated isn't calculated.", "The remaining notes are on the crystal's structure and ground state.", "The gap in r²SCAN is typically 20 to 30% too narrow, by our tests."], "caution": "Some of these results are doubtful; see the notes after them.", "values": {"net_doping_per_cm3": [1e+18, 1e+19, 1e+20, 1e+21], "seebeck_coefficient_microvolt_per_K": {"300 K": [771, 572, 374, 181], "600 K": [843, 644, 446, 250], "900 K": [880, 681, 483, 285]}, "seebeck_coefficient_with_scattering_by_density_of_states_microvolt_per_K": {"300 K": [747, 549, 352, 168], "600 K": [838, 640, 442, 248], "900 K": [887, 688, 490, 294]}, "seebeck_coefficient_by_axis_microvolt_per_K": {"best conducting": {"300 K": [776, 577, 380, 191], "600 K": [838, 640, 442, 243], "900 K": [864, 666, 468, 268]}, "second": {"300 K": [758, 560, 361, 162], "600 K": [842, 644, 446, 253], "900 K": [892, 694, 496, 300]}, "third": {"300 K": [777, 579, 380, 182], "600 K": [854, 656, 458, 263], "900 K": [895, 696, 498, 301]}}, "conductivity_over_relaxation_time_1e18_per_ohm_m_s": {"300 K": [0.0015, 0.015, 0.15, 1.3], "600 K": [0.0011, 0.011, 0.11, 1.0], "900 K": [0.00093, 0.0093, 0.093, 0.91]}, "conductivity_over_relaxation_time_by_axis_1e18_per_ohm_m_s": {"best conducting": {"300 K": [0.0022, 0.022, 0.22, 2.0], "600 K": [0.0016, 0.016, 0.16, 1.6], "900 K": [0.0013, 0.013, 0.13, 1.3]}, "second": {"300 K": [0.0014, 0.014, 0.14, 1.2], "600 K": [0.00091, 0.0091, 0.091, 0.85], "900 K": [0.00082, 0.0082, 0.082, 0.8]}, "third": {"300 K": [0.00093, 0.0093, 0.092, 0.81], "600 K": [0.0007, 0.007, 0.07, 0.67], "900 K": [0.00065, 0.0065, 0.065, 0.63]}}, "fermi_level_below_the_valence_band_top_eV": {"300 K": [-0.19, -0.13, -0.07, 0.0], "600 K": [-0.41, -0.3, -0.18, -0.05], "900 K": [-0.66, -0.48, -0.3, -0.11]}, "conductivity_mass_in_electron_masses": {"300 K": [19, 19, 19, 21], "600 K": [26, 26, 26, 27], "900 K": [30, 30, 30, 31]}, "seebeck_mass_in_electron_masses": {"300 K": [8.6, 8.6, 8.5, 8.1], "600 K": [7.5, 7.5, 7.5, 7.3], "900 K": [6.6, 6.6, 6.6, 6.5]}, "highest_power_factor_over_relaxation_time_1e10_W_per_m_K2_s": {"300 K": 4.3, "600 K": 6.4, "900 K": 7.4}, "doping_at_that_power_factor_per_cm3": {"300 K": 1e+21, "600 K": 1e+21, "900 K": 1e+21}, "seebeck_coefficient_at_that_power_factor_microvolt_per_K": {"300 K": 184, "600 K": 250, "900 K": 285}, "gap_of_these_bands_eV": 6.15}, "structure": {"cell": {"a": 8.42, "b": 10.579, "c": 9.198, "beta": 109.72}, "sites": [["K", "4c", 0.25, 0.25, 0], ["Sc", "4e", 0, 0.1406, 0.25], ["H", "8f", 0.1837, 0.4857, 0.5444], ["As", "8f", 0.2235, 0.0968, 0.6393], ["O", "8f", 0.0523, 0.1363, 0.4899], ["O", "8f", 0.1389, 0.4867, 0.4297], ["O", "8f", 0.1824, 0.0031, 0.7696], ["O", "8f", 0.1832, 0.2742, 0.2656]], "relaxed_in": "r²SCAN", "starting_structure": "a measured one from the Crystallography Open Database"}, "ground_state": {"method": "r²SCAN", "program": "dft", "energy_above_hull_meV_per_atom": 0, "magnetic_order": "none"}, "notes_on_the_results": {"notes": ["The holes are so heavy that they may hop rather than move in bands, which the calculation assumes.", "The bands are r²SCAN's, corrected by a fit to HSE06's own levels at 36 k-points. Near the edges the fit misses a point that is left out of it by about 2 meV, on average.", "The bands have a gap of 6.15 eV, against a gap of 4.93 eV in r²SCAN with spin–orbit coupling.", "Within 0.3 eV of their top, the valence bands have maxima at the zone-boundary point k = (0, 1, 0) (one valley), at the zone-boundary point k = (0, 0, 0.5) (one valley, 0.13 eV lower) and at the zone-boundary point k = (0, 0, 0.5) (one valley, 0.14 eV lower). Here k is in the reciprocal axes of the conventional cell. Valleys with a barrier of under 15 meV between them count as one.", "The highest power factor is sought among the dopings of 10¹⁷ to 10²¹ per cm³ that give the coefficient the carriers' own sign, and leave the Fermi level within 0.5 eV of the gap. At 600 and 900 K it is still rising at one of those limits."]}, "run_times": {"this_property": ["r²SCAN+SOC single point with band energies, 6 runs (28 atoms, 30 k-points): from 10 s (bands at 4 k-points) to 26 s (bands at 45 k-points) on 16 vCPUs (AMD EPYC), summing to 1.9 min.", "Gaussian-process model of a hybrid's correction to the bands, 3 runs: 1 to 2 s each on 4 vCPUs (Intel Xeon), summing to 4 s.", "HSE06+SOC single point with band energies, 4 runs (28 atoms, 12 k-points, light settings): from 2.2 min to 3.4 min (both of those: bands at 9 k-points) on 32 vCPUs (Intel Xeon), summing to 11 min.", "BoltzTraP2, band interpolation and Boltzmann transport (28 atoms, 21 bands, 118 irreducible k-points): 5 s on 4 vCPUs (Intel Xeon).", "BoltzTraP2, band interpolation and search for valleys (28 atoms, 21 bands, 118 irreducible k-points): 2 s on 4 vCPUs (Intel Xeon).", "Together these used 6.2 vCPU-hours."]}}